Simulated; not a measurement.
{"step": "SiH2CH3* → SiHCH3* + H*", "face": "TaSi₂(10-12)", "about": "Part of a network of reactions for the thermal atomic layer deposition of TaSi2 on itself. The slab was cut from the crystal at rev-vdW-DF2's lattice (a = 4.800, c = 6.586 Å), and is 7.6 Å thick, with its lowest 52% of atoms held and Si outermost. In rev-vdW-DF2 it had the lowest surface energy of 24 endings of 6 low-index faces that aren't polar, each in its smallest cell, at chemical potentials midway between those of the film's equilibria with its two neighbouring solids. In rev-vdW-DF2's tests of this slab with Cl, CO and an adatom, a finer k-mesh than the energies' moved an energy of adsorption by up to 0.009 eV (0.6%), a wider cell (where the site was the same) by 0.01 eV (0.7%), and more held layers by 0.06 eV (3.8%), where the percentages are of those energies' mean size.", "method": "Plane-wave PAW DFT in our DFT code. rev-vdW-DF2 made the structures and vibrations, from starts that learned potentials proposed, and r²SCAN+rVV10, optB88-vdW and RPBE are single points on those structures. optB88-vdW is close kin to rev-vdW-DF2, so their agreement shows little, and RPBE has no dispersion, so it binds large fragments too weakly. A star marks what is adsorbed. Each fragment is alone in its cell on a clean face, where a film that grows is crowded and rough. Energies are electronic, with no zero-point energy unless they say so. The slab is Ta27Si60, with its lowest 45 atoms held, in a cell of 1.53 nm² by 25 Å, with a dipole correction. Its k-mesh is 2×2 shifted for structures and 3×3 shifted for energies, which are extrapolated from a Gaussian smearing of 0.2 eV. Each energy had a search for lower electronic states. rev-vdW-DF2's also tested for a magnet, and the other methods have spin only where it found one. Wavenumbers are with the slab held still, so by the reduced mass the stretch of a bond to one of its atoms is too low, by up to about half where that atom is much the lighter. Reactants and products are each at their lowest found, and apart, from runs that aren't among those timed here. Atoms count as bonded within 1.22 times the sum of their covalent radii plus 0.1 Å, and hollows of different stacking aren't told apart.", "search": "The learned potential PET-MAD began 18 scans and 40 guesses with the bonds half made, and refined the lowest, which it also tried at 24 other places. Another learned potential climbed from 32 copies of the lowest tops. DFT tried 4 of the lowest paths, and a lower one may exist. Moves between sites and conformers are taken to be faster than the step. One calculator jumped between all these structures, which is the likely cause of any warning on its trajectory's energy.", "known_errors": ["Against 15 barriers of small molecules on Ru, Rh, Ir and NiAl, derived from measurements (three are those of functionals that match molecular beams, one of them RPBE), the mean absolute error was 0.41 eV (46% of the mean size) in rev-vdW-DF2, 0.50 (55%) in r²SCAN+rVV10, 0.35 (39%) in optB88-vdW and 0.16 (18%) in RPBE. On average rev-vdW-DF2 put the 7 from the gas 0.56 eV (77%) too low, the 5 splittings on the surface 0.29 eV (31%) too low and the 3 recombinations 0.28 eV (22%) too high. In rev-vdW-DF2, 29 differences between them of over 0.2 eV (0.87 on average) were 58% off, and 86% had the right sign. So rev-vdW-DF2 missed our pass mark (0.2 eV and 25%, with differences under 50% off and 85% right in sign). RPBE met it. Trends between faces are barely tested. No measured case had a halogen, a precursor or a large ligand, or was on Mo or a silicide.", "A random 162 steps were searched again on PET-MAD alone, about three times as hard and from another seed. In rev-vdW-DF2 its top was over 0.1 eV lower (about 14% of a typical barrier) in 24, and that much higher in 11. Only 10 of the lower ones were converged saddles that lead to the products, and those were at most 0.5 eV lower.", "As a test of the program alone, VASP made r²SCAN+rVV10 single points on the same structures for 1099 steps of smaller fragments without spin. Its barriers differed from our DFT code's by a mean 0.004 eV (0.6% of their mean size), and by at most 0.03."], "outcome": "The top is a saddle that was converged on DFT's forces, with a negative curvature along its mode. DFT relaxations from its two sides gave the structures before and after it. Those could stop at 0.05 eV/Å, so either may be a shelf and no true minimum.", "top_above_the_reactants_eV": {"rev-vdW-DF2": 0.06, "r²SCAN+rVV10": 0.05, "optB88-vdW": 0.08, "RPBE": 0.07, "range": "0.03 eV, of values near zero (0.03 eV without RPBE)"}, "reaction_energy_eV": {"rev-vdW-DF2": -0.33, "r²SCAN+rVV10": -0.36, "optB88-vdW": -0.42, "RPBE": -0.27, "range": "0.15 eV, 43% of their mean size (0.09 eV without RPBE)", "signs": "agree"}, "rates": {"about": "By transition-state theory, at kT/h over the highest in free energy of the top and the two sides, with no tunnelling, diffusion or count of equivalent paths. Where two fragments meet, a constant is per site, and is to be multiplied by both coverages. The adsorbate's atoms vibrate harmonically on a rigid slab, with imaginary modes and those under 50 cm⁻¹ raised to that, which understates the entropy of what is loosely bound.", "°C": [200, 300, 400], "forward": {"rev-vdW-DF2_zero_point_change_to_the_top_eV": -0.07, "rev-vdW-DF2_prefactor_over_the_top_at_300_°C_per_s": "9.8e+12", "log10_rate_constant_per_s": {"rev-vdW-DF2": [13.0, 13.0, 13.1], "r²SCAN+rVV10": [13.0, 13.1, 13.1], "optB88-vdW": [12.8, 12.9, 12.9], "RPBE": [12.9, 13.0, 13.0], "range": [0.2, 0.2, 0.2], "range_without_RPBE": [0.2, 0.2, 0.2]}}, "backward": {"rev-vdW-DF2_zero_point_change_to_the_top_eV": -0.05, "rev-vdW-DF2_prefactor_over_the_top_at_300_°C_per_s": "4.8e+12", "log10_rate_constant_per_s": {"rev-vdW-DF2": [9.0, 9.7, 10.2], "r²SCAN+rVV10": [8.7, 9.5, 10.0], "optB88-vdW": [7.9, 8.8, 9.4], "RPBE": [9.7, 10.2, 10.6], "range": [1.8, 1.4, 1.2], "range_without_RPBE": [1.1, 0.9, 0.8]}}}, "in_rev-vdW-DF2": {"apart": {"SiH2CH3*": "Si to 2 Si and 2 Ta; H to 1 Ta (×2)", "SiHCH3*": "Si to 1 Si and 2 Ta; H to 1 Ta", "H*": "H to 1 Si and 1 Ta"}, "along_the_path": {"before": {"eV_against_the_top_on_the_structures_mesh": -0.06, "parting_Si5–H7_Å": 1.75, "bonded": "Si to 2 Si and 2 Ta; H to 1 Ta (×2)"}, "top": {"eV_against_the_top_on_the_structures_mesh": 0.0, "parting_Si5–H7_Å": 2.09, "bonded": "Si to 2 Si and 2 Ta; H to 1 Ta; H to 1 Si and 1 Ta"}, "after": {"eV_against_the_top_on_the_structures_mesh": -0.16, "parting_Si5–H7_Å": 2.5, "bonded": "Si to 2 Si and 2 Ta; H to 1 Si and 1 Ta (×2)"}}, "at_the_top": {"bonds_to_the_slab_Å": {"Si5–Si(s)": [2.42, 2.54], "Si5–Ta(s)": [2.63, 2.71], "H6–Ta(s)": [1.89], "H7–Si(s)": [1.89], "H7–Ta(s)": [1.89]}, "own_bonds_Å": {"C1–H2": 1.1, "C1–H3": 1.1, "C1–H4": 1.1, "C1–Si5": 1.89, "Si5–H6": 1.78}, "bader_charge_e": -0.59, "bader_charges_e": {"C1": -0.7, "H2": 0.03, "H3": 0.03, "H4": 0.03, "Si5": 0.96, "H6": -0.5, "H7": -0.43}, "work_function_eV": {"clean": 4.94, "with_it": 4.67}, "d_band_centre_of_the_bonded_atoms_when_clean_eV": 0.59, "largest_move_of_a_slab_atom_Å": 0.14, "wavenumbers_cm-1": "348i 95 122 146 215 242 264 480 684 754 763 811 909 1223 1396 1397 1418 1492 2942 3022 3030", "structure_Å": "C1 0.00 0.00 2.36; H2 -0.59 -0.87 2.68; H3 0.95 0.00 2.91; H4 -0.56 0.91 2.62; Si5 0.34 -0.05 0.51; H6 0.95 -1.72 0.62; H7 -1.36 -1.25 0.28; Ta(s) -1.45 -0.53 -1.47; Ta(s) 1.52 -1.68 -1.18; Si(s) -0.59 2.01 -0.64; Si(s) 2.39 0.89 -0.37; Si(s) -0.81 -2.93 -0.38"}}, "notes": ["Past the top further bonds part, to give SiCH3* + 2 H*, so the path doesn't end at the equation's products, and any backward rate follows only from detailed balance."], "doubts": ["Some of these results are doubtful; see the notes after them."], "notes_on_the_results": {"doubts": ["SiHCH3* moves an atom of the slab by 1.1 Å, so it doesn't simply lie on the face as that was cut."]}, "run_times": ["a search for a fragment's poses with the learned potential PET-MAD (94 atoms): 200 s on 16 vCPUs (AMD EPYC).", "a search for a step's saddles with the learned potential PET-MAD (94 atoms): 1,045 s on 16 vCPUs (AMD EPYC).", "rev-vdW-DF2 search for a saddle and its ends in our DFT code, with the learned potential PET-MAD choosing the steps, 2 runs (94 atoms): 388 to 1,260 s each on 16 vCPUs (AMD EPYC, Intel Xeon).", "rev-vdW-DF2 relaxation of a slab in our DFT code (87 atoms): 36 s on 16 vCPUs (AMD EPYC).", "rev-vdW-DF2 single point on a slab in our DFT code, with a search for lower electronic states, 3 runs (87 to 94 atoms): 24 to 328 s each on 16 vCPUs (AMD EPYC).", "r²SCAN+rVV10 single point on a slab in our DFT code, with a search for lower electronic states, 2 runs (87 to 94 atoms): 135 to 182 s each on 16 vCPUs (AMD EPYC).", "optB88-vdW single point on a slab in our DFT code, with a search for lower electronic states, 2 runs (87 to 94 atoms): 43 to 68 s each on 16 vCPUs (AMD EPYC).", "RPBE single point on a slab in our DFT code, with a search for lower electronic states, 2 runs (87 to 94 atoms): 48 to 253 s each on 16 vCPUs (AMD EPYC, Intel Xeon).", "searches for saddles and their ends with a learned potential, and not DFT (94 atoms): 21 s on one shared H100.", "rev-vdW-DF2 force constants of an adsorbate by finite differences in our DFT code, 2 runs (94 atoms): 1,071 to 1,603 s each on 16 vCPUs (Intel Xeon)."]}